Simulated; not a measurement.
{"title": "Selective deposition: MoCl₅ [molybdenum pentachloride] on a layer of the inhibitor EtI [iodoethane] on bare TiN(100)", "layer": {"each_molecule_binds_by": "EtI → C₂H₅* + I*", "molecules_in_the_full_cell": 3, "molecules_per_nm2": 1.7, "note": "The layer is taken as given here, whether or not it would form and last at a process's temperature."}, "notation": "A star marks what is bound to the surface, and an inhibitor's group is written as its formula in square brackets.", "series": [{"series": "Selective deposition: MoCl₅ [molybdenum pentachloride] on a layer of EtI [iodoethane] on each surface", "what_changes": "the surface"}, {"series": "Selective deposition: each precursor on a layer of EtI [iodoethane] on bare TiN(100)", "what_changes": "the precursor"}, {"series": "Selective deposition: MoCl₅ [molybdenum pentachloride] on a layer of each inhibitor on bare TiN(100)", "what_changes": "the inhibitor"}], "method": {"slab": "The slab was cut from the bulk crystal, with 4 atomic layers. The lowest 2 are held at the bulk's places. Its pattern was then repeated in a wider cell. Learned potentials proposed the layer's packing. For this record DFT relaxed all but the 80 held atoms of the slab's 184 (Ti₈₀C₆H₁₅N₈₀I₃), in a periodic cell of 13.36 by 13.36 Å at 90° (1.78 nm²) that is 22.5 Å high. Those atoms and that height are the full layer's.", "dft": "Plane-wave PAW DFT, with a cutoff of 510 eV (around which the plane waves fade out), a 2×2 mesh of k-points shifted from Γ by 0.5 and 0.5 of a step, Gaussian smearing of 0.2 eV and a dipole correction. Each gas is one molecule in a box, at the same cutoff. Structures were converged on r²SCAN+rVV10's own forces, to 0.05 eV/Å, or at worst 0.1, unless a doubt says otherwise, by our optimiser, in which a learned potential only chooses the next point. Each energy is then a single point with a search for lower electronic states, magnetic ones included. The values in optB88-vdW and rev-vdW-DF2 are such single points on r²SCAN+rVV10's structures, and not those methods' own minima or saddles.", "search": "The structures were proposed by the potential PET-MAD (PET-MAD-S 1.6, learned from r²SCAN without spin), with D3(BJ) added. For binding, the whole precursor was dropped on the layer from up to 30 starts, and the lowest were briefly annealed with the layer. A reaction's own start counts as bound too, unless the potential's way in to it has a hump that would hinder it. A lower start behind such a hump is noted, or listed as a reaction if it binds by over 1.8 eV. Each search's energies count from the lowest, in DFT, of a few forms of the layer alone, among them any lower one that it had itself made. These reactions were searched, unless a note says otherwise: the sort that is fastest on the clean face and up to two others, at the roomiest places that the layer leaves, and the likeliest of a few sorts of attack on the inhibitor. For each, the precursor was lowered into the layer from up to 30 starts, held with its bonds half made, and annealed. The lowest structures were climbed to saddles, or scanned along those bonds. Where the top was low, the precursor was also drawn back out by stages, to look for a higher point on its way in. DFT then converged the best path's top and its products, but didn't follow the path between them. A saddle has a negative curvature in DFT along the reacting bonds, and may have soft unstable motions besides. Where none was reached, the top is a structure that springs held, without the springs' energy, which can lie above or below the true saddle. Where the way in has a top too, the values are for the one whose free energy at 500 K is estimated to be higher, and each rate takes whichever is higher by its own method and temperature. A second learned potential also annealed some of the best structures, and its structure is used where DFT found that clearly lower. A lower pose or path, or another reaction altogether, may exist.", "states": "All of these are r²SCAN+rVV10's, unless a key names another method. An atom's number is its place in the cell, and a bonded neighbour is any atom within about 1.3 times the sum of the covalent radii, which at a saddle can be a mere contact. Energies count from the surface before the step, with any arriving gas far away. Atoms' moments are Hirshfeld's. The dipole is the whole cell's, and is positive where its positive end is on top. The room above a site is the mean distance to the inhibitors' nearest heavy atom from points 1.5, 3 and 4.5 Å above it, each counted up to 6 Å. Positions are those of the precursor and the atoms that hold it, with the vacuum along +z.", "rates": "Rates are by transition-state theory, from each named method's energies on r²SCAN+rVV10's structures, with a value for each temperature. The spread is the range of the methods' logarithms. rev-vdW-DF2 and optB88-vdW are close kin, so their agreement shows little. Gases are ideal, with their translation, rigid rotation, symmetry number and spin. Vibrations from the clean face are r²SCAN+rVV10's harmonic ones for the same sort of state without the inhibitor, so they leave out any entropy that crowding takes. Estimated vibrations come from a rule of ours, which turns a gas's rigid motions into soft vibrations and is fitted to calculated ones, so their prefactors are only typical ones. On 919 calculated states, most of them outside that fit, it misses the free energy's thermal part by 12% on average (about 13-fold in a rate at 280 °C), and by far more with bulky ligands, so it's shifted to match a like calculated state where there is one. Every site is taken to cover 0.2 nm², to match the calculated one, to ignore its neighbours and to trap each molecule that strikes it while it's empty. Desorption follows from that by detailed balance. “At once” marks a constant over kT/h, about 10¹³ s⁻¹, where this theory fails and no spread is given. A reaction's rate is how fast an unreacted site is converted for good, if that were its only reaction. A product can fall back until its by-product leaves, or until a further step uses it up, which is assumed to take a second. Only the time that a site spends unreacted is counted, so a rate can exceed that step's. The rate includes the wait for a molecule, so it can't exceed the collisions, and methods that all reach that limit may still differ on the barrier. Tunnelling, other conformers and a weakly bound molecule's free gliding are left out, so the spread isn't the whole error. These are single steps on an ideal face, and not rates of growth."}, "known_errors": ["This method's transition states missed our check against measurements: r²SCAN+rVV10 put 18 of 19, mostly of small molecules on silicon and metals, lower against the gas than experiments do, and was off by 0.38 eV on average (76% of their mean size, or 3.7 decades in a rate at 250 °C), and rev-vdW-DF2 by 0.30 eV (59%). A second check judged r²SCAN+rVV10's mean errors by pass marks that we fixed beforehand. Its measurements are mostly of small molecules, and its desorptions mostly of weakly bound ones, near 200 K. The 55 free-energy barriers to desorption from metals were 22% off, mostly too high, which passes, but is no better than guessing one value for all (rev-vdW-DF2 was 30% off, mostly too low, and misses). Without Au and Ag r²SCAN+rVV10's error is 32%, which would miss. The 31 on bare oxides and graphite were 18% off, which passes (rev-vdW-DF2 was 29% off, and misses). The 20 prefactors of desorption were 1.5 decades off, mostly too high, which only just passes, but is no better than guessing one value for all. The 16 free-energy barriers to a first reaction on metals were 26% off, mostly too low, which misses (rev-vdW-DF2 was 26% off, mostly too low, and misses). The 14 free-energy barriers to a layer's decomposition on metals were 51% off, mostly too high, which misses, and is no better than guessing one value for all (rev-vdW-DF2 was 50% off, and misses). The worst was four times too high, in a perfect layer that left its fragments no free site, and 3 more layers gave no value. The 10 chances that a precursor reacts at a collision were 4.2 decades off, too high in 8, which misses, and is no better than guessing one value for all (rev-vdW-DF2 was 4.0 decades off, too high in 8, and misses). About half of those references are our estimates from the dose that saturates a face, whereas the calculation is for its best site. The 12 chances that H₂ or CH₄ reacts at a collision with a metal were 1.6 decades off, too high in 12, which passes (rev-vdW-DF2 was 1.0 decades off, too high in 10, and passes). The 43 full layers' densities were 27% off, which misses. On metals the outcome was right for 42 of 43 molecules that react on heating, and 18 of 27 that leave whole, which misses. Another 5 of its slowest cases hadn't ended. No rate was checked for a precursor of Mo, Ru or Hf, on a native oxide, or for any precursor on a layer.", "The layer is one packing in a small periodic cell, on an ideal slab, and a missing molecule repeats in every cell. A real layer has a range of gaps, and boundaries and dirt, and can spread aside to make room. A co-reactant can also change it, as by hydrolysing a silane's remaining ligands. So these numbers don't say whether a real film grows. No barrier in a layer has been checked against a measurement.", "Forty cases on layers were searched again, from another seed and with twice the effort. In r²SCAN+rVV10, 76 bound states moved by 0.06 eV on average (5% of the binding), and three were lower by 0.2 to 0.9 eV. 126 reactions' tops moved by 0.15 eV (13% of their mean distance from the gas's level): 12 were lower by 0.2 to 1.3 eV, and 14 higher by 0.2 to 1.0. So the fastest rate at 250 °C moved over a hundredfold on 17 of 75 faces. Both searches share their potentials and their rules for sites, and can miss the same path.", "Outside the rates, energies are electronic ones, extrapolated to no smearing, with no zero-point, thermal or entropy terms and no spin–orbit coupling. They hold for this slab and coverage, and the slab's size wasn't varied for this case.", "These are calculated steps on ideal slabs, and no forecast of whether or where a film grows, even where the methods agree. A rule that we built on such steps called 22 of 50 published cases of selective deposition rightly (44%), where always saying “no selectivity” gets 25."], "on_the_full_layer": {"doubts": ["Some of these results are doubtful; see the notes after them."], "the_layer_alone": {"room_above_the_roomiest_site_Å": 4.6, "work_function_eV": 4.82, "dipole_e_Å": -2.29}, "binding": {"doubts": ["Some of these results are doubtful; see the notes after them."], "value": {"quantity": "adsorption energy of the whole precursor, which is negative where it binds", "eV": {"r²SCAN+rVV10": -5.46, "optB88-vdW": -4.98, "rev-vdW-DF2": -4.77}, "agreement": "The slab's 3 methods with dispersion agree on the sign, and span 0.69 eV, or 13% of r²SCAN+rVV10's value."}, "held_by": "bonding of its Cl to the face's Ti and bonding of its Mo to the face's N", "shortest_distances_Å": {"its Cl to the face's Ti": 2.39}, "height_of_its_Mo_above_the_undisturbed_layer's_highest_heavy_atom_Å": -0.5, "bader_charge_of_the_bound_molecule_e": -1.32, "notes": ["optB88-vdW's values are less sure, since the program warned of the bound precursor and the layer alone (density in vacuum).", "rev-vdW-DF2's values are less sure, since the program warned of the bound precursor and the layer alone (density in vacuum)."], "notes_on_the_results": {"doubts": ["The search moved inhibitors by up to 3.0 Å across the face, and the energies include that. No barrier to those moves was calculated, so the layer may block more than this shows.", "The program warned of the electronic state or energy of the bound precursor (density in vacuum)."]}}, "reactions": [{"sort": "scission of its Mo–Cl bond", "equation": "MoCl₅ → MoCl₄* + Cl*", "outcome": "DFT converged a saddle, which in the learned potential leads from the whole precursor to the products.", "doubts": ["Some of these results are doubtful; see the notes after them."], "values": [{"quantity": "energy of the saddle, from the layer and the gas apart", "eV": {"r²SCAN+rVV10": -4.48, "optB88-vdW": -4.09, "rev-vdW-DF2": -3.84}, "agreement": "The slab's 3 methods with dispersion agree on the sign, and span 0.64 eV, or 14% of r²SCAN+rVV10's value."}, {"quantity": "barrier, from the bound precursor to the saddle", "eV": {"r²SCAN+rVV10": 0.98, "optB88-vdW": 0.89, "rev-vdW-DF2": 0.93}, "agreement": "The slab's 3 methods with dispersion span 0.09 eV, or 9% of r²SCAN+rVV10's value."}, {"quantity": "that top less the same reaction's on the clean face, each from its own reactants apart, in its own cell and at its own best site, which needn't be the same one", "eV": {"r²SCAN+rVV10": 1.15, "optB88-vdW": 0.98, "rev-vdW-DF2": 0.99}, "agreement": "The slab's 3 methods with dispersion agree on the sign, and span 0.17 eV, or 15% of r²SCAN+rVV10's value."}, {"quantity": "reaction energy with all the products on the surface, from the layer and the gas apart", "eV": {"r²SCAN+rVV10": -5.31, "optB88-vdW": -4.81, "rev-vdW-DF2": -4.62}, "agreement": "The slab's 3 methods with dispersion agree on the sign, and span 0.69 eV, or 13% of r²SCAN+rVV10's value."}], "notes": ["optB88-vdW's values are less sure, since the program warned of the reaction's top, the products on the surface and the layer alone (density in vacuum).", "rev-vdW-DF2's values are less sure, since the program warned of the reaction's top, the products on the surface and the layer alone (density in vacuum)."], "states": [{"state": "the reaction's top", "energy_eV": -4.48, "lengths_Å": {"Mo185–Cl189": 3.38, "Cl189–Ti127": 2.73}, "height_of_its_Mo_above_the_undisturbed_layer's_highest_heavy_atom_Å": -0.6, "bonded_neighbours_Å": {"Ti127": "N150 2.12, N145 2.15, N149 2.16, N144 2.17, N107 2.19, Cl189 2.73", "Mo185": "N144 2.21, Cl187 2.29, Cl186 2.40, Cl190 2.42, Cl188 2.42", "Cl189": "Ti133 2.49, Ti127 2.73"}, "bader_charges_e": {"Ti127": 1.8, "Mo185": 1.43, "Cl189": -0.65}, "moments_muB": {"cell": 0.81, "Ti127": -0.2, "Mo185": 1.25, "Cl189": 0.0}, "work_function_eV": 5.29, "dipole_e_Å": -2.77}, {"state": "the products on the surface", "energy_eV": -5.31, "lengths_Å": {"Mo185–Cl189": 4.9, "Cl189–Ti127": 3.82}, "height_of_its_Mo_above_the_undisturbed_layer's_highest_heavy_atom_Å": -0.8, "bonded_neighbours_Å": {"Ti127": "N150 2.07, N149 2.10, N107 2.13, N144 2.18, N145 2.19, Cl187 2.44", "Mo185": "N144 2.03, Cl187 2.38, Cl190 2.38, Cl188 2.39, Cl186 2.42", "Cl189": "Ti133 2.28"}, "bader_charges_e": {"Ti127": 1.9, "Mo185": 1.43, "Cl189": -0.6}, "moments_muB": {"cell": 0.87, "Ti127": -0.04, "Mo185": 1.03, "Cl189": 0.0}, "work_function_eV": 4.99, "dipole_e_Å": -2.47}], "positions_Å": {"the reaction's top": "N107 9.34 1.35 10.30; Ti126 6.69 -0.04 12.43; Ti127 9.42 1.37 12.49; Ti133 12.01 2.67 12.38; Ti138 5.30 2.68 12.39; Ti139 8.02 4.06 12.43; N144 7.35 2.01 12.40; N145 10.01 3.42 12.25; N149 8.72 -0.67 12.31; N150 11.38 0.61 12.24; Mo185 7.61 1.99 14.59; Cl186 8.03 4.34 14.82; Cl187 8.31 1.78 16.76; Cl188 6.91 -0.32 14.80; Cl189 10.99 2.13 14.58; Cl190 5.28 2.59 14.81"}, "notes_on_the_results": {"doubts": ["The search moved inhibitors by up to 1.9 Å across the face, and the energies include that. No barrier to those moves was calculated, so the layer may block more than this shows.", "The program warned of the electronic state or energy of the reaction's top (density in vacuum).", "The program warned of the electronic state or energy of the products on the surface (density in vacuum)."]}}], "not_searched": ["No further reaction was searched, since in the learned potential the precursor reacts freely with the face itself."], "note_on_the_rates": "The bound precursor hardly leaves at these temperatures, so its metal is taken up however slowly it then reacts.", "rates": {"celsius": [250, 400, 550], "gas_pressure_Pa": 10, "log10_collisions_with_a_site_per_second": [4.1, 4.1, 4.0], "the_whole_molecule": {"vibrations": "estimated", "entropy_of_adsorption_J_per_mol_K_at_400_C_and_1_bar": -218, "desorption": {"log10_prefactor_per_second_at_400_C": 19.3, "arrhenius_activation_energy_eV_at_400_C": {"r²SCAN+rVV10": 5.37, "rev-vdW-DF2": 4.69, "optB88-vdW": 4.89}, "log10_rate_constant_per_second": {"r²SCAN+rVV10": [-32.5, -21.0, -13.6], "rev-vdW-DF2": [-25.9, -15.8, -9.4], "optB88-vdW": [-27.9, -17.3, -10.7], "spread": [6.6, 5.2, 4.2]}}, "log10_share_of_sites_taken_if_it_did_not_react": {"r²SCAN+rVV10": [0.0, 0.0, 0.0], "rev-vdW-DF2": [0.0, 0.0, 0.0], "optB88-vdW": [0.0, 0.0, 0.0], "spread": [0.0, 0.0, 0.0]}}, "reactions": [{"equation": "MoCl₅ → MoCl₄* + Cl*", "note": "By r²SCAN+rVV10 at 250 °C its product mostly falls back, so its rate rests on the assumed further step, and would be higher if that is quicker.", "vibrations": "from the clean face and estimated", "over_its_transition_state_from_the_bound_molecule": {"log10_prefactor_per_second_at_400_C": 13.2, "arrhenius_activation_energy_eV_at_400_C": {"r²SCAN+rVV10": 1.03, "rev-vdW-DF2": 0.99, "optB88-vdW": 0.95}, "log10_rate_constant_per_second": {"r²SCAN+rVV10": [3.3, 5.5, 6.9], "rev-vdW-DF2": [3.7, 5.8, 7.1], "optB88-vdW": [4.1, 6.1, 7.4], "spread": [0.8, 0.6, 0.5]}}, "log10_reverse_rate_constant_per_second": {"r²SCAN+rVV10": [4.8, 6.5, 7.7], "rev-vdW-DF2": [5.1, 6.8, 7.9], "optB88-vdW": [5.7, 7.2, 8.2], "spread": [0.9, 0.7, 0.5]}, "log10_rate_of_first_reaching_its_product_per_site_per_second": {"r²SCAN+rVV10": [3.2, 4.1, 4.0], "rev-vdW-DF2": [3.5, 4.1, 4.0], "optB88-vdW": [3.8, 4.1, 4.0], "spread": [0.6, 0.0, 0.0]}, "log10_rate_per_site_per_second": {"r²SCAN+rVV10": [-1.5, -1.1, -0.8], "rev-vdW-DF2": [-1.5, -1.0, -0.7], "optB88-vdW": [-1.6, -1.1, -0.8], "spread": [0.1, 0.1, 0.1]}}]}, "notes_on_the_results": {"doubts": ["The program warned of the electronic state or energy of the layer alone (density in vacuum)."]}}, "on_the_layer_with_one_molecule_missing": {"doubts": ["Some of these results are doubtful; see the notes after them."], "the_layer_alone": {"room_above_the_roomiest_site_Å": 6.0, "work_function_eV": 4.41, "dipole_e_Å": -1.87}, "binding": {"doubts": ["Some of these results are doubtful; see the notes after them."], "value": {"quantity": "adsorption energy of the whole precursor, which is negative where it binds", "eV": {"r²SCAN+rVV10": -6.21, "optB88-vdW": -5.67, "rev-vdW-DF2": -5.44}, "agreement": "The slab's 3 methods with dispersion agree on the sign, and span 0.77 eV, or 12% of r²SCAN+rVV10's value."}, "held_by": "bonding of its Cl to the face's Ti and bonding of its Mo to the face's N", "shortest_distances_Å": {"its Cl to the face's Ti": 2.4}, "height_of_its_Mo_above_the_undisturbed_layer's_highest_heavy_atom_Å": -0.5, "bader_charge_of_the_bound_molecule_e": -1.37, "notes": ["optB88-vdW's values are less sure, since the program warned of the bound precursor and the layer alone (density in vacuum).", "rev-vdW-DF2's values are less sure, since the program warned of the bound precursor and the layer alone (density in vacuum)."], "notes_on_the_results": {"doubts": ["The search moved inhibitors by up to 3.0 Å across the face, and the energies include that. No barrier to those moves was calculated, so the layer may block more than this shows.", "The program warned of the electronic state or energy of the bound precursor (density in vacuum)."]}}, "reactions": [{"sort": "scission of its Mo–Cl bond", "equation": "MoCl₅ → MoCl₄* + Cl*", "outcome": "DFT converged a saddle.", "doubts": ["Some of these results are doubtful; see the notes after them."], "values": [{"quantity": "energy of the saddle, from the layer and the gas apart", "eV": {"r²SCAN+rVV10": -5.14, "optB88-vdW": -4.7, "rev-vdW-DF2": -4.43}, "agreement": "The slab's 3 methods with dispersion agree on the sign, and span 0.71 eV, or 14% of r²SCAN+rVV10's value."}, {"quantity": "barrier, from the bound precursor to the saddle", "eV": {"r²SCAN+rVV10": 1.07, "optB88-vdW": 0.96, "rev-vdW-DF2": 1.0}, "agreement": "The slab's 3 methods with dispersion span 0.11 eV, or 10% of r²SCAN+rVV10's value."}, {"quantity": "that top less the same reaction's on the clean face, each from its own reactants apart, in its own cell and at its own best site, which needn't be the same one", "eV": {"r²SCAN+rVV10": 0.49, "optB88-vdW": 0.36, "rev-vdW-DF2": 0.39}, "agreement": "The slab's 3 methods with dispersion agree on the sign, and span 0.13 eV, or 27% of r²SCAN+rVV10's value."}, {"quantity": "reaction energy with all the products on the surface, from the layer and the gas apart", "eV": {"r²SCAN+rVV10": -6.37, "optB88-vdW": -5.89, "rev-vdW-DF2": -5.63}, "agreement": "The slab's 3 methods with dispersion agree on the sign, and span 0.74 eV, or 12% of r²SCAN+rVV10's value."}], "notes": ["optB88-vdW's values are less sure, since the program warned of the reaction's top, the products on the surface and the layer alone (density in vacuum).", "rev-vdW-DF2's values are less sure, since the program warned of the reaction's top, the products on the surface and the layer alone (density in vacuum)."], "states": [{"state": "the reaction's top", "energy_eV": -5.14, "lengths_Å": {"Mo177–Cl181": 3.35, "Cl181–Ti138": 2.47}, "height_of_its_Mo_above_the_undisturbed_layer's_highest_heavy_atom_Å": -0.6, "bonded_neighbours_Å": {"Ti138": "N141 2.10, N118 2.11, N152 2.11, N144 2.14, N143 2.16, Cl181 2.47", "Mo177": "N149 2.21, Cl178 2.30, Cl182 2.42, Cl179 2.44, Cl180 2.45", "Cl181": "Ti138 2.47, Ti126 2.74"}, "bader_charges_e": {"Ti138": 1.94, "Mo177": 1.39, "Cl181": -0.65}, "moments_muB": {"cell": 0.73, "Ti138": -0.01, "Mo177": 1.2, "Cl181": 0.0}, "work_function_eV": 5.12, "dipole_e_Å": -2.59}, {"state": "the products on the surface", "energy_eV": -6.37, "lengths_Å": {"Mo177–Cl181": 5.18, "Cl181–Ti138": 2.28}, "height_of_its_Mo_above_the_undisturbed_layer's_highest_heavy_atom_Å": -0.8, "bonded_neighbours_Å": {"Ti138": "N141 2.10, N144 2.12, N152 2.12, N143 2.15, N118 2.24, Cl181 2.28", "Mo177": "N149 2.04, Cl179 2.40, Cl180 2.41, Cl178 2.41, Cl182 2.43", "Cl181": "Ti138 2.28"}, "bader_charges_e": {"Ti138": 1.98, "Mo177": 1.4, "Cl181": -0.62}, "moments_muB": {"cell": 0.88, "Ti138": 0.0, "Mo177": 1.04, "Cl181": 0.0}, "work_function_eV": 4.87, "dipole_e_Å": -2.35}], "positions_Å": {"the reaction's top": "N118 5.34 2.67 10.28; Ti126 6.64 0.07 12.49; Ti127 9.35 1.36 12.43; Ti131 7.98 -2.69 12.42; Ti132 10.74 -1.35 12.38; Ti138 5.35 2.66 12.38; N141 6.01 4.66 12.34; N143 4.61 0.64 12.25; N144 7.39 2.04 12.22; N149 8.68 -0.66 12.38; N152 3.36 3.33 12.34; Mo177 8.46 -0.47 14.58; Cl178 7.77 -0.27 16.76; Cl179 10.72 -1.33 14.81; Cl180 7.75 -2.81 14.80; Cl181 5.87 1.67 14.59; Cl182 9.40 1.75 14.80"}, "notes_on_the_results": {"doubts": ["Its saddle wasn't followed down to the reactants and the products.", "The search moved inhibitors by up to 3.0 Å across the face, and the energies include that. No barrier to those moves was calculated, so the layer may block more than this shows.", "The program warned of the electronic state or energy of the reaction's top (density in vacuum).", "The program warned of the electronic state or energy of the products on the surface (density in vacuum)."]}}], "not_searched": ["No further reaction was searched, since in the learned potential the precursor reacts freely with the face itself."], "note_on_the_rates": "The bound precursor hardly leaves at these temperatures, so its metal is taken up however slowly it then reacts.", "rates": {"celsius": [250, 400, 550], "gas_pressure_Pa": 10, "log10_collisions_with_a_site_per_second": [4.1, 4.1, 4.0], "the_whole_molecule": {"vibrations": "estimated", "entropy_of_adsorption_J_per_mol_K_at_400_C_and_1_bar": -218, "desorption": {"log10_prefactor_per_second_at_400_C": 19.3, "arrhenius_activation_energy_eV_at_400_C": {"r²SCAN+rVV10": 6.12, "rev-vdW-DF2": 5.35, "optB88-vdW": 5.58}, "log10_rate_constant_per_second": {"r²SCAN+rVV10": [-39.7, -26.5, -18.2], "rev-vdW-DF2": [-32.3, -20.8, -13.5], "optB88-vdW": [-34.5, -22.5, -14.9], "spread": [7.4, 5.7, 4.7]}}, "log10_share_of_sites_taken_if_it_did_not_react": {"r²SCAN+rVV10": [0.0, 0.0, 0.0], "rev-vdW-DF2": [0.0, 0.0, 0.0], "optB88-vdW": [0.0, 0.0, 0.0], "spread": [0.0, 0.0, 0.0]}}, "reactions": [{"equation": "MoCl₅ → MoCl₄* + Cl*", "note": "By r²SCAN+rVV10 at 250 °C its product mostly falls back, so its rate rests on the assumed further step, and would be higher if that is quicker.", "vibrations": "from the clean face and estimated", "over_its_transition_state_from_the_bound_molecule": {"log10_prefactor_per_second_at_400_C": 13.2, "arrhenius_activation_energy_eV_at_400_C": {"r²SCAN+rVV10": 1.12, "rev-vdW-DF2": 1.06, "optB88-vdW": 1.02}, "log10_rate_constant_per_second": {"r²SCAN+rVV10": [2.4, 4.8, 6.3], "rev-vdW-DF2": [3.0, 5.3, 6.7], "optB88-vdW": [3.4, 5.5, 7.0], "spread": [1.0, 0.7, 0.7]}}, "log10_reverse_rate_constant_per_second": {"r²SCAN+rVV10": [0.8, 3.4, 5.1], "rev-vdW-DF2": [1.2, 3.7, 5.4], "optB88-vdW": [1.2, 3.8, 5.4], "spread": [0.4, 0.4, 0.3]}, "log10_rate_of_first_reaching_its_product_per_site_per_second": {"r²SCAN+rVV10": [2.4, 4.0, 4.0], "rev-vdW-DF2": [3.0, 4.1, 4.0], "optB88-vdW": [3.3, 4.1, 4.0], "spread": [0.9, 0.1, 0.0]}, "log10_rate_per_site_per_second": {"r²SCAN+rVV10": [1.5, 1.3, 1.2], "rev-vdW-DF2": [1.8, 1.5, 1.4], "optB88-vdW": [2.1, 1.8, 1.5], "spread": [0.6, 0.5, 0.3]}}]}, "notes_on_the_results": {"doubts": ["The program warned of the electronic state or energy of the layer alone (density in vacuum)."]}}, "run_times": ["annealing of the layer with the learned potential PET-MAD and D3(BJ), 2 runs (176 to 184 atoms): 499 to 876 s each on 16 vCPUs (AMD EPYC).", "search for the precursor's poses on the layer with the learned potential PET-MAD and D3(BJ), 2 runs (182 to 190 atoms): 919 to 955 s each on 16 vCPUs (AMD EPYC).", "search for the precursor's reaction in the layer with the learned potential PET-MAD and D3(BJ), 2 runs (182 to 190 atoms): 2,473 to 2,620 s each on 16 vCPUs (AMD EPYC).", "r²SCAN+rVV10 relaxation of a molecule in the DFT code, with the learned potential PET-MAD choosing the steps (6 atoms): 102 s on 8 vCPUs (AMD EPYC).", "r²SCAN+rVV10 single point of a molecule in the DFT code, with a search for lower electronic states (6 atoms): 49 s on 8 vCPUs (AMD EPYC).", "r²SCAN+rVV10 relaxation, with the learned potential PET-MAD choosing the steps, 6 runs (182 to 190 atoms): 424 to 1,134 s each on 32 vCPUs (AMD EPYC, Intel Xeon).", "anneals by molecular dynamics, and relaxations with a learned potential, and not DFT, 4 runs (182 to 190 atoms): 150 to 189 s each on one shared H100.", "r²SCAN+rVV10 relaxation, with the learned potential PET-MAD choosing the steps, 6 runs (176 to 184 atoms): 122 to 876 s each on 16 vCPUs (AMD EPYC, Intel Xeon).", "r²SCAN+rVV10 single point, with a search for lower electronic states, 2 runs (176 to 184 atoms): 1,036 to 1,375 s each on 16 vCPUs (Intel Xeon).", "r²SCAN+rVV10 single point, with a search for lower electronic states, 6 runs (182 to 190 atoms): 274 to 803 s each on 32 vCPUs (AMD EPYC, Intel Xeon).", "r²SCAN+rVV10 search for a saddle in the DFT code, with the learned potential PET-MAD choosing the steps, 4 runs (182 to 190 atoms): 448 to 918 s each on 32 vCPUs (AMD EPYC, Intel Xeon).", "rev-vdW-DF2 single point, with a search for lower electronic states, 2 runs (176 to 184 atoms): 298 to 486 s each on 16 vCPUs (AMD EPYC, Intel Xeon).", "optB88-vdW single point, with a search for lower electronic states, 2 runs (176 to 184 atoms): 416 to 1,129 s each on 16 vCPUs (Intel Xeon).", "rev-vdW-DF2 single point of a molecule in the DFT code, with a search for lower electronic states (6 atoms): 35 s on 8 vCPUs (AMD EPYC).", "optB88-vdW single point of a molecule in the DFT code, with a search for lower electronic states (6 atoms): 52 s on 8 vCPUs (AMD EPYC).", "rev-vdW-DF2 single point, with a search for lower electronic states, 6 runs (182 to 190 atoms): 173 to 474 s each on 32 vCPUs (AMD EPYC, Intel Xeon).", "optB88-vdW single point, with a search for lower electronic states, 6 runs (182 to 190 atoms): 171 to 419 s each on 32 vCPUs (AMD EPYC, Intel Xeon)."]}